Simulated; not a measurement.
{"formula": "Ti5Ru6Sb", "space_group": "Immm", "property": "optical response and colour of a metal", "method": {"name": "r²SCAN", "program": "dft", "known_error": "In our tests on 21 metals, its reflectance near 633 nm missed the measured one by 4 percentage points in the median, but by 19 to 28 in copper, TiN and AuAl₂, and in an earlier test by 38 in VN."}, "notes": ["The spectrum is that of independent particles, without local fields or spin–orbit coupling. The free electrons' damping isn't calculated, but taken as 0.1 eV. The transitions between bands are smeared by 0.1 eV, and their lifetimes, which would smooth peaks and dips, are left out.", "A reflectance is a flat surface's at normal incidence, and the colour is that of its mirror reflection in daylight. They and ε are means over polarisations. The film is free-standing and has that mean ε, and the sunlight is AM1.5G. The sphere is far smaller than the wavelength, and a value for a range is a mean over photon energy. The dip is the lowest clear local minimum from 390 to 750 nm, and its place is only rough.", "The lowest plasmon is taken as the first energy at which ε₁ rises through zero with an ε₂ under 2, or under 5 if that zero is sharp. The strongest peak of energy loss can lie far higher. Over 8 eV ε₁ often grazes zero, so the plasmon can be many eV wide, and another zero could have counted. Its energy hasn't been tested against measurement."], "values": {"unscreened_plasma_energy_of_free_electrons_eV": 2.58, "least_unscreened_plasma_energy_over_polarisations_eV": 2.34, "polarisation_of_plasmon_and_onset": "along b", "lowest_plasmon_eV": 14.7, "interband_onset_eV": null, "reflectance_percent": {"450 nm": 60, "550 nm": 57, "633 nm": 56, "650 nm": 56}, "permittivity_at_633_nm": {"ε1": 17, "ε2": 30}, "dip_in_reflectance": {"wavelength_nm": 600, "reflectance_percent": 55}, "interband_ε2": {"0.5 eV": 17, "0.75 eV": 15, "1 eV": 17, "1.25 eV": 20, "1.5 eV": 34, "2 eV": 29, "3 eV": 28, "5 eV": 14}, "colour_CIELAB": {"L*": 80, "a*": -1, "b*": -2, "C*": 3}, "sunlight_absorbed_by_an_opaque_piece_percent": 44, "daylight_through_a_10_nm_film_percent": 12, "width_of_hyperbolic_range_eV": 0.0, "absorption_of_a_small_sphere_in_water_um2_per_um3": {"400 to 700 nm": 6.8, "700 to 1350 nm": 1.9}, "mean_interband_ε2_from_800_to_2500_nm": 20}, "structure": {"cell": {"a": 4.36, "b": 6.169, "c": 13.112}, "sites": [["Ti", "2a", 0, 0, 0], ["Ti", "4i", 0, 0, 0.3325], ["Ti", "4j", 0.5, 0, 0.1678], ["Ru", "4h", 0, 0.2561, 0.5], ["Ru", "8l", 0, 0.2472, 0.1685], ["Sb", "2d", 0.5, 0, 0.5]], "relaxed_in": "r²SCAN", "starting_structure": "a guess, made by putting other elements into another crystal's structure, and relaxing or resizing it with learned potentials"}, "ground_state": {"method": "r²SCAN", "program": "dft", "energy_above_hull_meV_per_atom": 6, "magnetic_order": "none"}, "notes_on_the_results": {"notes": ["The free electrons' plasma energy is 2.58 eV (2.4 along a, 3.0 along b and 2.3 along c). The plasmon is given for light polarised along b, where the crystal conducts best. That polarisation's ε₁ first rises through zero at 0.47 eV, but with an ε₂ of 14 that is too damped to count as a plasmon. The lowest zero that is sharp, or has little loss, is the plasmon at 14.70 eV.", "Up to 8 eV, the mean ε₂ of the transitions between bands has local peaks of 39 at 1.6 eV and 35 at 2.5 eV. For light polarised along b, the ε₂ of the transitions between bands is already over 1 at 0.3 eV, the lowest energy that is looked at, so no onset is given. A clear window, in which it stays under 1 just above the plasmon, is looked for only where the plasmon lies under 5 eV.", "At 633 nm, depending on the polarisation, it reflects 55% along a, 54% along b and 58% along c, a contrast of 3 points by the unrounded values.", "The absorption of a small sphere of it in water has no strong, clear peak between 0.5 and 5 eV, but rises to 32 μm² per μm³ by 5 eV. The sphere's plasmon needs ε₁ near −3.5 and a small ε₂.", "From 3.57 eV to 3.79 eV, ε₁ is negative for one polarisation and positive for another, and that is the widest of several such stretches. But to count as hyperbolic it has to be larger in size than ε₂ in both, and no such range is 0.05 eV wide. Within that stretch it comes nearest at 3.73 eV, where ε is −1.7 + 28i along a, 2.2 + 29i along b and −1.7 + 25i along c."]}, "run_times": {"this_property": ["r²SCAN single point with independent-particle optics (12 atoms, 320 k-points, 160-point k-mesh for the optics, 197 bands, k·p interpolation between the k-points): 3.0 min on 4 vCPUs (AMD EPYC)."]}}